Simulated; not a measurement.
{"formula": "Sr2MgPuO6", "space_group": "P2_1/c", "property": "band gap", "method": {"name": "HSE06, without phonons or spin–orbit coupling, but for the values that name the coupling", "program": "dft", "known_error": "In our three tests on gaps that end in an empty f level, HSE06 without spin–orbit coupling lay 0 to 1.1 eV above the measured optical gap."}, "notes": ["The change that spin–orbit coupling makes to the gap is from HSE06 made self-consistent with it.", "HSE06's band edges weren't searched for again with the coupling, so its gap with that may really be narrower."], "caution": "The crystal's structure or ground state is in some doubt; see the notes after the results.", "values": {"band_gap_eV": 3.84, "gap_type": null, "least_direct_gap_eV": null, "band_gap_with_spin_orbit_eV": 3.53}, "structure": {"cell": {"a": 5.765, "b": 5.778, "c": 9.909, "beta": 125.28}, "sites": [["Sr", "4e", 0.2411, 0.0291, 0.7486], ["Mg", "2a", 0, 0, 0], ["Pu", "2d", 0.5, 0, 0.5], ["O", "4e", 0.1839, 0.2156, 0.4652], ["O", "4e", 0.2476, 0.7188, 0.4629], ["O", "4e", 0.3238, 0.014, 0.2557]], "relaxed_in": "r²SCAN", "starting_structure": "a calculated one from the Alexandria database"}, "ground_state": {"method": "r²SCAN", "program": "dft", "energy_above_hull_meV_per_atom": 11, "band_gap_eV": 1.6, "band_gap_with_spin_orbit_eV": 1.21, "magnetic_order": "none"}, "notes_on_the_results": {"notes": ["Whether the gap is direct is left open, since the calculated cell, of 40 atoms, is nearly 2 copies of a smaller one, whose bands it folds together.", "The remaining notes are on the crystal's structure and ground state.", "No moments are counted, by the atomic spheres and the net moment, but the run that gives the ground state's energy is spin-polarised, which the real crystal may not be. Its spin density's absolute value adds up to 0.14 μB per atom. Other results here may be for a state without spin.", "The ground state's band edges weren't searched for again with spin–orbit coupling, so its gap with that may be too wide."]}, "run_times": {"this_property": ["HSE06 single point with band energies (40 atoms, 16 k-points, bands at 5 k-points): 4.8 min on 32 vCPUs (Intel Xeon).", "HSE06 single point with band energies (40 atoms, 8 k-points, bands at 1 k-point): 3.7 min on 16 vCPUs (Intel Xeon).", "HSE06+SOC single point with band energies (40 atoms, 8 k-points, bands at 1 k-point): 1.8 h on 8 vCPUs (Intel Xeon).", "Together these used 18 vCPU-hours."]}}